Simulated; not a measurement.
{"formula": "SrY2TiN4", "space_group": "Cmcm", "property": "band gap", "method": {"name": "HSE06, without phonons or spin–orbit coupling, but for the values that name the coupling", "program": "dft", "known_error": "In our tests on 150 semiconductors to which it gave 1 to 4 eV, HSE06 missed the measured gap by 0.3 eV on average, and was up to about 1 eV too narrow in ionic ones."}, "notes": ["Coordinates of k are in the reciprocal axes of the conventional cell."], "structure": {"cell": {"a": 3.462, "b": 11.939, "c": 11.866}, "sites": [["Sr", "4c", 0, 0.1016, 0.25], ["Y", "8f", 0, 0.3708, 0.0381], ["Ti", "4c", 0, 0.8324, 0.25], ["N", "4a", 0, 0, 0], ["N", "4c", 0, 0.4155, 0.25], ["N", "8f", 0, 0.2576, 0.6214]], "relaxed_in": "r²SCAN", "starting_structure": "a calculated one from the Alexandria database"}, "values": {"band_gap_eV": 2.31, "gap_type": "indirect", "valence_top_at": "Γ", "conduction_bottom_at": "zone-boundary point k = (0.5, 0.5, 0)", "least_direct_gap_eV": 2.72, "least_direct_gap_at": "zone-boundary point k = (0, 1, 0)", "band_gap_with_spin_orbit_eV": 2.31}, "ground_state": {"method": "r²SCAN", "program": "dft", "energy_above_hull_meV_per_atom": 83, "band_gap_eV": 1.76, "magnetic_order": "none"}, "notes_on_the_results": {"notes": ["Spin–orbit coupling doesn't change the gap in r²SCAN on this structure, and so is taken not to change HSE06's."]}, "run_times": {"this_property": ["HSE06 single point with band energies (16 atoms, 40 k-points, bands at 5 k-points): 20 s on 16 vCPUs (AMD EPYC).", "r²SCAN+SOC single point with band energies (16 atoms, 48 k-points, with a search for the band edges over many further k-points): 19 s on 16 vCPUs (AMD EPYC).", "Together these used 10 vCPU-minutes.", "Of these, the runs added for a study of the band edges with spin–orbit coupling (methods run: r²SCAN+SOC) used 5.1 vCPU-minutes.", "A calculation may also rest on runs that weren't added for it."]}}